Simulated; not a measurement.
{"formula": "Cs2SnBr6", "space_group": "Fm-3m", "property": "relaxed structure and ground state", "method": {"name": "B3LYP", "program": "dft", "in_general": "The crystal is relaxed with density functional theory in a plane-wave PAW code, using B3LYP, a hybrid functional that was fitted to molecules, with a fifth of exact exchange, with spin. DFT starts from a learned potential's guess (PET-MAD or PET-OMat) where that lies near the starting structure, and from the starting structure too where the guess goes far. A few collinear magnetic orders are tried wherever a moment survives, and the relaxation keeps the starting symmetry unless such an order lowers it. All this is at 0 K, for perfectly ordered crystals, without zero-point energy, spin–orbit coupling, a Hubbard U or long-range dispersion forces. Here r²SCAN relaxes each crystal first and searches its magnetic orders. B3LYP then relaxes it again on a coarser k-mesh, and its energy is corrected to the usual mesh by the change that r²SCAN shows between the two. In HSE06, where we tested it, that leaves an error of about 2 meV per atom in an insulator, and up to 20 in a metal. Where both functionals give a crystal no moments and a gap of over 0.15 eV, and r²SCAN shows that the coarser mesh displaces its structure, that is corrected in the same way."}, "structure": {"cell": {"a": 11.454}, "sites": [["Cs", "8c", 0.25, 0.25, 0.25], ["Sn", "4a", 0, 0, 0], ["Br", "24e", 0.2321, 0, 0]], "relaxed_in": "B3LYP", "starting_structure": "a calculated one from the Materials Project", "before_relaxation": {"space_group": "Fm-3m", "cell": {"a": 10.986}, "sites": [["Cs", "8c", 0.25, 0.25, 0.25], ["Sn", "4a", 0, 0, 0], ["Br", "24e", 0.2394, 0, 0]]}}, "values": {"volume_Å3_per_atom": 41.74, "density_g_per_cm3": 3.82, "formation_energy_eV_per_atom": -1.365, "band_gap_eV": 2.86, "least_direct_gap_eV": 2.86, "magnetic_order": "none"}, "notes_on_the_results": {"notes": ["Relaxed Cs₂SnBr₆: space group Fm-3m, 9 atoms in the primitive cell, 41.74 Å³ per atom, 3.82 g/cm³", "Neighbours: Cs has 12 Br at 4.05 Å [CsBr₁₂ cuboctahedron]. Sn has 6 Br at 2.66 Å [SnBr₆ octahedron]. Br has 1 Sn at 2.66 Å and 4 Cs at 4.05 Å.", "Formation energy: −1.365 eV per atom, from bcc Cs (space group Im-3m), grey Sn (space group Fd-3m) and solid Br₂ (space group Cmce).", "Magnetism: no moments.", "r²SCAN had relaxed the crystal to 36.84 Å³ per atom.", "Band gap (B3LYP): 2.86 eV, direct, at Γ. On this structure r²SCAN's gap is 1.93 eV, and direct."]}, "run_times": {"this_calculation": ["r²SCAN single point, 3 runs (9 atoms): from 6 s (3×3×3 k-mesh, spin-polarised) to 10 s (5×5×5 k-mesh) on 4 vCPUs (Intel Xeon), summing to 23 s.", "r²SCAN relaxation (9 atoms, 3×3×3 k-mesh, 5 steps): 7 s on 4 vCPUs (Intel Xeon 6975P-C).", "r²SCAN relaxation (9 atoms, 5×5×5 k-mesh, 2 steps): 3 s on one H100 GPU.", "B3LYP relaxation (9 atoms, 16 k-points, 5 steps): 23 s on 16 vCPUs (AMD EPYC).", "r²SCAN single point with band energies, 2 runs (9 atoms, 3×3×3 k-mesh): 4 s (bands at 2 k-points) and 7 s (bands at 22 k-points) on 4 vCPUs (AMD EPYC).", "B3LYP single point (9 atoms, 3×3×3 k-mesh): 12 s on 16 vCPUs (AMD EPYC).", "Together these used 12 vCPU-minutes and 3 s of an H100."]}}